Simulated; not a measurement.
{"formula": "Ti4ZnSnC2", "space_group": "P-6m2", "property": "electric field gradients and quadrupole couplings", "method": {"name": "r²SCAN", "program": "dft", "known_error": "In our tests on 74 crystals, 83 quadrupole couplings of various elements lay typically 10% from the measured ones, and within 25% four times in five, though small ones can be far off."}, "notes": ["The gradients are for atoms at rest. Vzz is the tensor's principal value of largest size. A coupling is the size of eQVzz/h, for the isotope's tabulated quadrupole moment Q (Stone, IAEA, INDC(NDS)-0833, 2021). A site's number counts its element's sites in the structure's order.", "Spin–orbit coupling is left out, which can move the gradients at and beside Sn. In our tests it moved some heavy elements' by next to nothing, and Bi's in Bi₂Se₃ by over half."], "caution": "Some of these results are doubtful; see the notes after them.", "structure": {"cell": {"a": 3.109, "c": 13.662}, "sites": [["Ti", "2g", 0, 0, 0.3282], ["Ti", "2h", "1/3", "2/3", 0.1628], ["Zn", "1a", 0, 0, 0], ["Sn", "1d", "1/3", "2/3", 0.5], ["C", "2i", "2/3", "1/3", 0.2454]], "relaxed_in": "r²SCAN", "starting_structure": "a calculated one from the Open Quantum Materials Database"}, "values": {"sites": {"Ti1": {"Vzz_1e21_V_per_m2": 2.43, "asymmetry": 0.0, "isotope": "49Ti", "quadrupole_coupling_size_MHz": 14.5, "highest_NQR_line_MHz": 3.12}, "Ti2": {"Vzz_1e21_V_per_m2": 2.66, "asymmetry": 0.0, "isotope": "49Ti", "quadrupole_coupling_size_MHz": 15.9, "highest_NQR_line_MHz": 3.41}, "Zn": {"Vzz_1e21_V_per_m2": -10.5, "asymmetry": 0.0, "Vzz_axis": "along c", "isotope": "67Zn", "quadrupole_coupling_size_MHz": 31.1, "highest_NQR_line_MHz": 9.33}, "Sn": {"Vzz_1e21_V_per_m2": -29.8, "asymmetry": 0.0}, "C": {"Vzz_1e21_V_per_m2": 0.17, "asymmetry": 0.0}}}, "ground_state": {"method": "r²SCAN", "program": "dft", "energy_above_hull_meV_per_atom": 35, "magnetic_order": "none"}, "notes_on_the_results": {"notes": ["At Ti1, Ti2, Sn and C, a coarser mesh of k-points may change the gradient by up to a quarter, or by 0.04 × 10²¹ V/m² where it is small."]}, "run_times": {"this_property": ["r²SCAN single point with electric field gradients (8 atoms, 4,056 k-points): 16 s on 16 vCPUs (AMD EPYC).", "r²SCAN single point with electric field gradients (8 atoms, 2,000 k-points): 31 s on 4 vCPUs (AMD EPYC).", "Together these used 6.3 vCPU-minutes."]}}